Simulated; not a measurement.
{"property": "capture of carriers at a defect's level", "host": "3C-SiC", "formula": "SiC", "space_group": "F-43m", "defect": "Cu on a site of Si", "symbol": "Cu_Si", "level": "(0/-1)", "series": ["Capture at the levels of Cu_Si in 3C-SiC", "Capture at the (0/-1) level of Cu_Si in 3C-SiC, alone and with a neighbouring defect", "Capture at the (0/-1) level of defects on a site of Si in 3C-SiC", "Capture at the (0/-1) level of Cu on a group-IV site, in several hosts"], "method": "Every value is calculated by DFT, and not measured, in our plane-wave PAW DFT code. Each is under its method's name: the screened hybrid HSE06; DD-r²SCAN, which is r²SCAN with a share of 1/ε∞ = 0.153 of unscreened exact exchange; the middle-range hybrid HISS; or plain r²SCAN, whose gap is too narrow. The cell has 216 sites, on r²SCAN's lattice, with a shifted 2×2×2 k-mesh and smooth cutoffs centred on 390 eV (HSE06 and HISS) and 450 eV (DD-r²SCAN and r²SCAN). Each charge's start came from a search of many sites, shapes and spins in r²SCAN and HSE06. HSE06 relaxed those starts. To find two states that a downhill path joins, one charge's structure is then given the other charge and relaxed. Each method relaxed both states at those spins, and followed each along the line through the minima, with closed shells kept unpolarised. Lower electronic states were searched for at both minima's structures, and not at the other points. The points take a looser SCF tolerance than the default, which moved a test's energy by under 0.2 meV. Where the carrier leaves its orbital on the defect, the difference of the two curves is extended as a straight line. Levels have Kumagai and Oba's correction (Phys. Rev. B 89, 195205), and count from that method's own band edges. The ions beyond the cell are added, as a second vibration that a point charge displaces, to the relaxation energies, Huang–Rhys factors, light, barriers and cross-sections. Cross-sections follow Alkauskas, Yan and Van de Walle (Phys. Rev. B 90, 075202), on each method's anharmonic curves. All take HSE06's electron–phonon coupling with the bands within 26 meV of the edge, uncorrected for the cell's charge, and a point charge's Sommerfeld factor at HSE06's harmonic mean mass. That analysis is by our own code. There is no spin–orbit coupling, dispersion term, vibrational entropy or narrowing of the gap by vibrations.", "lab_check": {"result": "This kind missed most of the marks that were set before it was compared with measurements. Only its levels passed. The figures are HSE06's, mostly for Si, Ge and GaN, and no gate oxide or silicon nitride was checked.", "levels": "Passed in HSE06 and DD-r²SCAN, and missed in the other two. 55 of 57 were found, and missed by 0.13 eV on average (10% of the gap), and by up to 0.67. DD-r²SCAN's missed by 0.13, HISS's by 0.18 and r²SCAN's by 0.28. Differences within a host missed by 0.14 eV, which is 90% of their mean size, though those over 0.2 eV had the right sign in 93% of pairs. The only three in oxides (Ga₂O₃ and ZnO) were all about 0.4 eV too shallow (34 to 71% of their depth). HSE06's gaps of GaN and AlN are 8% too narrow, and the other hybrids' 5 to 16% too wide. Oxides' gaps may be further off.", "relaxation_energies": "Missed. 20 were too large by 0.17 eV on average (53% of the measured mean), as an offset and not a factor, and the other hybrids' were larger still. In GaN about 0.07 eV of that comes from how the measured ones are defined. Changes within a host were good to 28%, and those over 0.1 eV had the right sign in 96% of pairs. Ten phonon energies were 37% too low, largely as they leave out the ions beyond the cell.", "light": "Missed. All 16 energies were too low, by 0.45 eV on average (17%; DD-r²SCAN's missed by 12% and HISS's by 11%) and by up to 1.3 in ZnO, though changes over 0.2 eV within a host all had the right sign. Ten widths in GaN were within 11% on average, but their order was unreliable.", "cross_sections": "Missed badly. 30 of 44 got a value. The 16 that release under three times their relaxation energy were off by a median factor of 10, and by up to 10⁵. The other 14 were off by a median factor of about 6,000, and by up to 10¹⁰ or more, nearly all too low, as were all 7 at attractive centres.", "barriers": "Missed. The cross-sections' own had a value for only 11, which missed by 0.02 eV on average, or as much as their size. Of the 16 classical barriers on the curves, 8 were under 0.1 eV, and the rest were 0.12 to 2.3 eV. So a high barrier or a small cross-section here doesn't show that the real capture is slow."}, "known_error": "A random sample, of 69 levels of 25 defects, was repeated in HSE06 in a cell about twice as large, at one k-point. In gaps over 2 eV the levels moved by 0.3% of the gap on average, the relaxation energies by 1.5% of their mean and the barriers by 5% of theirs. In narrower gaps those were 1.3%, 7% and 27%, the last mostly in a few cases. Cross-sections typically moved under twofold, but at worst by over 10⁵ (in Ge). By the later, fuller set of those repeats, about one in nine distances between the minima, and one in seven Huang–Rhys factors, moved by 10% or more. Searching 26 crossings in all coordinates changed their barriers by about 20% of their mean, and lowered 5 by over 0.1 eV. In a small cell, VASP's HSE06 repeated 172 sums of the two relaxation energies to 0.3% of their mean in the wider gaps, and to 0.5% in the narrower. In one more it ended in another electronic state, and was 55% higher. A barrier that rests on an extended curve is rough. Searching 47 defects again, with three times the random moves, found a state that was over 0.1 eV lower at 5 of their 154 stable charges (3%), all in oxides.", "definitions": "Q is the mass-weighted distance along the straight line from the higher charge's minimum (x = 0) to the lower's (x = 1). A charge's relaxation energy is its energy at the other's structure above its own minimum. Its phonon energy is from the cell's curvature along Q about that minimum, and its Huang–Rhys factor counts the phonons in its relaxation. A barrier on the curves is the least classical energy at which the two states meet, with the carrier at its band's edge. Tunnelling or a crossing off the line can make a real activation energy far lower, and a repulsive centre's field adds to it. Marcus's is (released − λ)²/4λ, for the mean relaxation energy λ, where the two are within twofold. A capture is inverted if it releases more than the final charge's relaxation energy. Light's energies are vertical ones, between the level and that band's edge. They're given where they lie in the gap and both charges keep the carrier on the defect, and don't show that it glows. A width is at half height, for a Gaussian. It takes one vibration along the line for all those in the cell, and so is narrower than they would give wherever soft and stiff ones both take part. A cross-section is for direct capture by many phonons alone, into one final structure, and is the coefficient over √(3kT/m), with the density-of-states mass. It leaves out capture through excited or hydrogen-like states, other vibrations, Auger capture and light, so a real one can be far larger. The carrier is taken to be in its band, though many oxides trap holes by themselves. A host's atom between the sites, with an empty site beside it, has sometimes just swung aside by about 1 Å, with its bonds whole. A small v is a vacancy.", "notes_with_values_in_HSE06_unless_they_name_another_method": ["Some of these results are doubtful; see the notes after them."], "band_gap_eV": {"HSE06": 2.23, "DD-r²SCAN": 2.6, "HISS": 2.75, "r²SCAN": 1.72}, "level_above_valence_band_eV": {"HSE06": 1.36, "DD-r²SCAN": 1.52, "HISS": 1.64, "r²SCAN": 1.08}, "distance_between_the_minima_u½Å": {"HSE06": 0.84, "DD-r²SCAN": 0.85, "HISS": 0.92, "r²SCAN": 0.77}, "longest_move_of_an_atom_Å": {"HSE06": 0.07, "DD-r²SCAN": 0.07, "HISS": 0.08, "r²SCAN": 0.06}, "part_of_each_relaxation_energy_from_ions_beyond_the_cell_eV": 0.08, "states": [{"charge": 0, "net_spin_μB": 3, "structure_in_HSE06": "One Cu lies on a 4-fold site of Si, with 4 C at 2.01 Å.", "relaxation_energy_eV": {"HSE06": 0.26, "DD-r²SCAN": 0.27, "HISS": 0.3, "r²SCAN": 0.24}, "phonon_energy_meV": {"HSE06": 46, "DD-r²SCAN": 46, "HISS": 46, "r²SCAN": 46}, "Huang_Rhys_factor": {"HSE06": 4.7, "DD-r²SCAN": 4.7, "HISS": 5.5, "r²SCAN": 4.0}}, {"charge": -1, "net_spin_μB": 2, "structure_in_HSE06": "One Cu lies on a 4-fold site of Si, with 4 C at 1.99 to 2.04 Å.", "relaxation_energy_eV": {"HSE06": 0.26, "DD-r²SCAN": 0.27, "HISS": 0.3, "r²SCAN": 0.24}, "phonon_energy_meV": {"HSE06": 47, "DD-r²SCAN": 48, "HISS": 48, "r²SCAN": 48}, "Huang_Rhys_factor": {"HSE06": 4.5, "DD-r²SCAN": 4.6, "HISS": 5.2, "r²SCAN": 4.0}}], "electron_capture": {"reaction": "Cu_Si(0) + e⁻ → Cu_Si(-1)", "centre": "neutral", "energy_released_eV": {"HSE06": 0.87, "DD-r²SCAN": 1.08, "HISS": 1.11, "r²SCAN": 0.64}, "barrier_rests_on_an_extended_curve_in": "HSE06, DD-r²SCAN, HISS and r²SCAN", "Marcus's_barrier_eV": {"HSE06": 0.34, "DD-r²SCAN": 0.62, "HISS": 0.55, "r²SCAN": 0.17}, "emitted_light_eV": {"HSE06": 0.6, "DD-r²SCAN": 0.81, "HISS": 0.82, "r²SCAN": 0.4}, "its_width_at_0_K_eV": {"HISS": 0.3, "r²SCAN": 0.31}, "absorbed_light_that_frees_the_carrier_eV": {"HSE06": 1.13, "DD-r²SCAN": 1.35, "HISS": 1.41, "r²SCAN": 0.88}, "doubts_on_the_cross_section": "In HSE06 the capture releases over three times its relaxation energy, where one vibration gives far too little, and other routes usually take over.", "direct_multiphonon_cross_section_at_300_K_cm²": {"HSE06": 6.1e-18, "DD-r²SCAN": 2.9e-19, "HISS": 1.5e-19, "r²SCAN": 5.4e-17}, "its_range_among_the_hybrids_in_decades": 1.6, "in_HSE06": {"coupling_eV_per_u½Å": 0.018, "coupling_taken_at": "Cu_Si(-1)", "Sommerfeld_factor_at_300_K": 1.0, "coefficient_at_300_K_cm³_per_s": 1.3e-10, "cross_section_cm²": {"150 K": 5.3e-18, "450 K": 9.1e-18}, "its_activation_energy_near_300_K_eV": 0.02}}, "hole_capture": {"reaction": "Cu_Si(-1) + h⁺ → Cu_Si(0)", "centre": "attractive", "energy_released_eV": {"HSE06": 1.36, "DD-r²SCAN": 1.52, "HISS": 1.64, "r²SCAN": 1.08}, "barrier_rests_on_an_extended_curve_in": "HSE06 and DD-r²SCAN", "Marcus's_barrier_eV": {"HSE06": 1.14, "DD-r²SCAN": 1.46, "HISS": 1.51, "r²SCAN": 0.75}, "emitted_light_eV": {"HSE06": 1.09, "DD-r²SCAN": 1.25, "HISS": 1.34, "r²SCAN": 0.85}, "its_width_at_0_K_eV": {"HSE06": 0.32, "DD-r²SCAN": 0.32, "HISS": 0.33, "r²SCAN": 0.31}, "absorbed_light_that_frees_the_carrier_eV": {"HSE06": 1.62, "DD-r²SCAN": 1.79, "HISS": 1.94, "r²SCAN": 1.32}, "doubts_on_the_cross_section": "In HSE06 the capture releases over three times its relaxation energy, where one vibration gives far too little, and other routes usually take over. An attractive centre often captures much faster through its hydrogen-like states.", "direct_multiphonon_cross_section_at_300_K_cm²": {"HSE06": 3.7e-20, "DD-r²SCAN": 2.1e-21, "HISS": 7.5e-22, "r²SCAN": 1.7e-18}, "its_range_among_the_hybrids_in_decades": 1.7, "in_HSE06": {"coupling_eV_per_u½Å": 0.036, "coupling_taken_at": "Cu_Si(-1)", "Sommerfeld_factor_at_300_K": 11.0, "coefficient_at_300_K_cm³_per_s": 3.3e-13, "cross_section_cm²": {"150 K": 3.1e-20, "450 K": 7.8e-20}, "its_activation_energy_near_300_K_eV": 0.03}}, "agreement_between_methods": {"the_level_lies": {"in the gap's upper half": "HSE06, DD-r²SCAN, HISS and r²SCAN"}, "the_lower_barrier_on_the_curves_is": {"the electron's": "HSE06, DD-r²SCAN, HISS and r²SCAN"}, "the_electron's_capture_is": {"inverted": "HSE06, DD-r²SCAN, HISS and r²SCAN"}, "the_hole's_capture_is": {"inverted": "HSE06, DD-r²SCAN, HISS and r²SCAN"}, "range_of_λ_among_the_hybrids_as_percent_of_its_mean": 12}, "atoms_in_HSE06": {"orbital_that_takes_the_carrier": "By Löwdin's projections at x = 0.5 and one k-point, which can make like atoms differ, it has 28% on C2 (mostly p), 24% on C4 (mostly p) and 20% on Cu1 (mostly d), and 3% on the half of the atoms that is furthest from the defect.", "bonds_and_near_distances_that_change_most_Å_from_0_to_-1": ["Si2–C2 1.863 → 1.814", "Si1–C4 1.863 → 1.815", "C1–Cu1 2.013 → 2.041", "C3–Cu1 2.013 → 2.041", "C2–Cu1 2.013 → 1.987", "C4–Cu1 2.013 → 1.988"], "columns": "atom | place at x = 0, in Å from the defect's middle | move to x = 1, in Å | moments at x = 0 and 1, in μB | Bader charges likewise", "nearest_atoms": ["Cu1 | 0.00 0.00 0.00 | 0.00 0.00 -0.07 | 0.72 0.62 | 0.63 0.64", "C1 | -1.16 -1.16 1.16 | 0.01 0.01 -0.01 | 0.32 0.28 | -2.36 -2.40", "C2 | 1.16 -1.16 -1.16 | 0.03 -0.02 0.03 | 0.32 0.10 | -2.36 -2.60", "C3 | 1.16 1.16 1.16 | -0.01 -0.01 -0.01 | 0.32 0.28 | -2.36 -2.41", "C4 | -1.16 1.16 -1.16 | -0.02 0.02 0.03 | 0.32 0.11 | -2.36 -2.58", "Si1 | -2.19 2.19 0.01 | -0.01 0.01 -0.02 | 0.04 0.01 | 2.86 2.88", "Si2 | 2.19 -2.19 0.01 | 0.01 -0.01 -0.02 | 0.04 0.01 | 2.86 2.88"]}, "curves_in_HSE06": {"columns": "x | Q in u½Å | the cell's energy in eV above its own minimum, of Cu_Si(0) | of Cu_Si(-1). Brackets mark a point that the curve leaves out, as one charge's electrons are changing their state there or before it, and a dash one that wasn't obtained.", "points": ["-3.95 | -3.33 | 2.590 | –", "-2.86 | -2.41 | 1.391 | –", "-1.85 | -1.55 | 0.592 | –", "-0.88 | -0.74 | 0.136 | (0.441)", "0.00 | 0.00 | 0.000 | (0.184)", "0.25 | 0.21 | 0.011 | 0.106", "0.50 | 0.42 | 0.046 | 0.047", "0.75 | 0.63 | 0.103 | 0.012", "1.00 | 0.84 | 0.184 | 0.000", "2.75 | 2.31 | 1.429 | 0.608", "3.63 | 3.06 | (2.510) | 1.409", "4.54 | 3.83 | (3.850) | 2.611"]}, "host_crystal": {"primitive_cell_Å": ["2.1783 -2.1783 0.0000", "-2.1783 0.0000 -2.1783", "2.1783 2.1783 0.0000"], "supercell_matrix": [[-3, 0, 3], [-3, 0, -3], [-3, -6, -3]], "nearest_image_Å": 13.1, "means_over_directions_in_r²SCAN": {"optical_permittivity": 6.55, "static_permittivity": 9.86, "mean_longitudinal_optical_phonon_meV": 121}, "masses_of_one_band_and_valley_in_HSE06": {"electron": {"density_of_states": 0.32, "harmonic_mean": 0.28}, "hole": {"density_of_states": 1.7, "harmonic_mean": 0.46}}}, "notes_on_the_results": {"notes_with_values_in_HSE06_unless_they_name_another_method": ["In the search for starts Cu_Si(-1) had another spin within 0.1 eV, so its spin is undecided.", "In HSE06 and DD-r²SCAN the carrier changes its orbital on the defect between the minima. The curves keep to one orbital, so barriers beyond that change are less sure."]}, "run_times": ["HSE06 relaxation and search for lower electronic states in our DFT code, 3 runs (216 atoms): 41 to 98 s each on one H100.", "HSE06 in our DFT code: both charges' relaxations, the points of both curves, and the searches for lower electronic states (216 atoms): 457 s on one H100.", "HSE06 relaxation of the perfect supercell, and band edges in the primitive cell, in our DFT code (216 atoms): 14 s on one H200.", "HSE06 electron–phonon couplings with the band edges in our DFT code (216 atoms): 200 s on one H100.", "DD-r²SCAN in our DFT code: both charges' relaxations, the points of both curves, and the searches for lower electronic states (216 atoms): 583 s on one H100.", "DD-r²SCAN relaxation of the perfect supercell, and band edges in the primitive cell, in our DFT code (216 atoms): 15 s on one H100.", "HISS in our DFT code: both charges' relaxations, the points of both curves, and the searches for lower electronic states (216 atoms): 485 s on one H100.", "HISS relaxation of the perfect supercell, and band edges in the primitive cell, in our DFT code (216 atoms): 27 s on one H200.", "r²SCAN in our DFT code: both charges' relaxations, the points of both curves, and the searches for lower electronic states (216 atoms): 1,818 s on 32 vCPUs (Intel Xeon 6975P-C).", "r²SCAN relaxation of the perfect supercell, and band edges in the primitive cell, in our DFT code (216 atoms): 50 s on 32 vCPUs (AMD EPYC 9755)."]}